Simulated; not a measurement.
{"property": "adsorption energy", "adsorbate": "SiH3(NiPr2)", "adsorbate_name": "(diisopropylamino)silane", "adsorbate_formula": "C6H17NSi", "surface": "dried amorphous SiO₂, with strained, exposed Si and 1.4 free OH per nm²", "series": ["Adsorption of the monoaminosilanes on dried amorphous SiO₂, with strained, exposed Si and 1.4 free OH per nm², changing the amino group", "Adsorption of SiH3(NiPr2) on amorphous SiO₂, changing how the surface is ended"], "definition": "The energy of the slab with one adsorbate, less those of the relaxed clean slab and the free adsorbate, so that a negative one means binding. It has no zero-point, thermal or spin–orbit term.", "method": "Plane-wave PAW DFT, with a dipole correction and Gaussian smearing of 0.01 eV, extrapolated to none. r²SCAN+rVV10 relaxed the slabs at a cutoff of 570 eV with the Γ point. rev-vdW-DF2, RPBE-D3, HSE06-D3 and ωB97M-V are self-consistent single points on those structures, at 510 eV (570 for ωB97M-V). D3 is the dftd3 library's, with zero damping for RPBE and Becke–Johnson damping for HSE06. The free adsorbate is in a box, at Γ, relaxed from a conformer that the learned potential OrbMol chose. The DFT code's cutoffs are the middle of a smooth edge, and its single points have its search for lower electronic states. The slab's runs have no spin, and that with the adsorbate was tested for a magnetic state.", "slab": "The slab was cut from a glass that the learned potential PET-MAD-S 1.6 quenched from the melt, and that r²SCAN+rVV10 relaxed to zero stress. Its lower part is held, and the cut bonds there are capped with H or OH. That potential chose which silanols to condense, and annealed the top, and r²SCAN+rVV10 then chose among several forms. Its cell has 58 O, 29 Si and 8 H, and one adsorbate on one side, which is 0.69 per nm².", "search": "The learned potential PET-MAD with D3 and another learned potential proposed poses from 240 starts and 48 further moves. DFT took a few steps in 13 trials, and went on to relax 7. The search was for the whole molecule, and didn't look for its reactions, whose products may lie much lower. Starts were put in contact, so a barrier may lie between the gas and a structure here.", "known_errors": "Against 14 measured energies of small molecules on hydroxylated silica, r²SCAN+rVV10 failed our check. It missed them by 0.51 eV on average (95% of their mean), mostly binding too strongly, and changes between like cases by 0.30 eV (326%). The other methods' errors in the energies were 83% in rev-vdW-DF2, 78% in RPBE-D3, 101% in HSE06-D3 and 93% in ωB97M-V. All but one of those cases set a powder against the best site of a small patch of glass, which has deep hollows and strained Si. They leave out additions across a Si–O bond, by a rule made after the first results. On quartz, the one crystal, r²SCAN+rVV10's error was 5%. None of those adsorbates had Si. In 76 adsorptions of molecules on silicon and, less often, its oxide and nitride, mostly weak ones, the mean differences from our values corrected to CCSD(T) were 8% (0.05 eV) for r²SCAN+rVV10, 10% for rev-vdW-DF2, 12% for ωB97M-V, 15% for RPBE-D3 and 17% for HSE06-D3. In 70 random cases, two searches that were at least as thorough as this one differed by over 0.05 eV in five (by up to 1.2 eV, or about 50%), and in a sixth only one of them found a minimum with the molecule whole. So a lower structure is missed in a few per cent or more. In 25 cases, 1.3 to 2 times the area moved the energy by 0.02 eV on average (1%), and 0.19 at most. In 27 cases on nine crystalline faces, a slab half as thick again moved it by 0.01 eV on average (1%) and 0.08 at most, but on rutile TiO₂(110) the thickness moved it by up to 0.3 eV (12%). ", "notes": ["This is one patch of 1.5 nm² of one glass, whose sites differ from each other and from other patches'. It has strained small rings, and hollows about 5 Å deep. Its two silanols are a vicinal pair, with no hydrogen bond. One top Si is strongly flattened, and may be unusually reactive.", "The energies here count from a higher, metastable form."], "lower_product_from_another_start": {"about": "So in r²SCAN+rVV10 the whole adsorbate is at best metastable. The barrier to this wasn't calculated and may be high, and other products may lie lower.", "binding": "It is split into C6H16NSi (bonded to the surface's O) and H (bonded to the surface's Si). Within the adsorbate 1 Si–H bond opened. Within the slab 1 Si–O bond opened."}, "in_r²SCAN+rVV10": {"geometry": {"about": "A bond here is a distance within 0.4 Å of the sum of two covalent radii, or 0.3 Å with H.", "binding": "Its N is bonded to 1 Si of the surface.", "bonds_to_the_surface": {"adsorbate N (which had bonds to 2 C and 1 Si) to surface Si (which had bonds to 4 O)": {"ang": [1.98], "bond_index_ICOBI": [0.54]}}, "height_of_its_lowest_C_over_the_outermost_O_ang": -0.12, "its_most_changed_bonds_free_and_adsorbed_ang": {"Si–N": [[1.715, 1.845]], "C–N": [[1.469, 1.561], [1.471, 1.541]], "Si–H": [[1.484, 1.469], [1.495, 1.481], [1.485, 1.471]]}, "angles_free_and_adsorbed_deg": {"at its bonded N": [[117.0, 118.6, 122.6], [107.8, 111.3, 113.7]]}, "largest_move_in_the_slab_but_for_H_ang": {"O": 0.33}, "shortest_distance_to_its_periodic_images_ang": 6.55}, "parts_of_the_energy_eV": {"straining_the_slab": 1.31, "straining_the_adsorbate": 0.69, "joining_the_two_in_those_shapes": -3.5}, "rVV10's_term_within_the_whole_eV": -0.57, "bader_charges_e": {"net_on_the_adsorbate's_atoms": 0.08, "at_its_closest_bonds_before_and_after": {"adsorbate N (which had bonds to 2 C and 1 Si)": [-1.54, -1.56], "surface Si (which had bonds to 4 O)": [3.31, 3.3]}}, "dipole_of_the_free_adsorbate_debye": 1.41, "shift_of_the_vacuum_level_on_adsorption_eV": -0.94, "other_relaxed_structures": [{"binding": "Its N is bonded to 1 Si of the surface.", "closest_bonds": ["adsorbate N (which had bonds to 2 C and 1 Si) to surface Si (which had bonds to 4 O), 1.99 Å"], "energy_from_the_same_zero_eV": -1.46}, {"binding": "No atom of it is within bonding distance of the surface. It accepts 1 hydrogen bond.", "energy_from_the_same_zero_eV": -0.87}], "structure": {"about": "In Å, from the slab's nearest atom, with z along the outward normal.", "cell_ang": [[12.048, 0.0, 0.0], [-0.184, 12.041, 0.0], [0.0, 0.0, 31.0]], "adsorbate": ["Si -0.61 0.42 2.95", "H -0.26 -0.12 4.28", "H -1.88 -0.19 2.54", "H -0.70 1.89 3.09", "C 3.12 0.61 1.13", "C 1.86 1.01 1.88", "C 2.22 1.54 3.27", "N 0.76 -0.09 1.83", "C 1.28 -1.50 2.19", "C 2.08 -1.61 3.48", "C 0.13 -2.50 2.20", "H 3.68 -0.18 1.64", "H 2.91 0.31 0.11", "H 3.77 1.49 1.08", "H 1.39 1.84 1.34", "H 1.35 1.76 3.89", "H 2.73 2.49 3.11", "H 2.88 0.87 3.81", "H 1.94 -1.76 1.36", "H 1.53 -1.26 4.35", "H 3.04 -1.09 3.43", "H 2.29 -2.67 3.62", "H -0.48 -2.46 1.30", "H 0.56 -3.50 2.26", "H -0.51 -2.37 3.07"], "nearest_atoms_of_the_slab": ["Si 0.00 0.00 0.00", "O 0.93 -1.35 -0.55", "O -0.77 1.46 0.56", "O -1.54 -0.81 0.02", "O 3.12 -0.66 -2.02", "O 0.91 1.02 -1.01", "O 2.63 4.71 1.42", "Si 2.09 -1.84 -1.58", "O -3.29 1.12 0.41", "O 3.05 -3.02 -0.98", "H 3.52 4.92 1.72", "O 2.85 -4.74 0.90", "Si -3.15 -0.44 -0.16", "Si 4.64 -0.21 -2.29", "O 4.71 1.43 -2.20", "O -1.83 3.79 0.76", "O 5.61 -0.90 -1.18", "Si -2.09 2.27 0.15", "Si 3.99 -3.97 -0.06", "O 0.53 -6.45 0.66", "O -1.84 -5.63 1.09", "O 5.25 -2.98 0.42", "Si 1.02 1.73 -2.44", "O -4.40 -1.38 0.44", "O 2.37 2.60 -2.56", "Si 2.12 -6.19 0.48", "O -1.19 -2.14 -2.38", "H -2.77 -5.50 0.87"]}}, "orbital_levels_from_the_vacuum_eV": {"about": "A thin slab's edges differ from a thick crystal's, and may be those of either face. An empty level within 1.2 eV of the vacuum is left out.", "r²SCAN+rVV10": {"clean_slab_over_the_whole_zone": {"highest_filled": -8.0, "lowest_empty": -2.19}, "free_adsorbate": {"highest_filled": -5.15}, "with_the_adsorbate_on_the_mesh": {"highest_filled": -6.72, "lowest_empty": -1.3, "shares_of_those_on_the_adsorbate": [0.03, 0.11]}}, "HSE06": {"clean_slab_over_the_whole_zone": {"highest_filled": -8.93, "lowest_empty": -2.01}, "free_adsorbate": {"highest_filled": -5.83}, "with_the_adsorbate_on_the_mesh": {"highest_filled": -7.59, "shares_of_those_on_the_adsorbate": [0.04]}}}, "runs_below": "They are those on the slab with its adsorbate, and any that ran out of memory. The references' had like inputs, and are left out with their warnings. The first steps were stopped after six on purpose, which the DFT code can call a failure.", "run_times": ["relaxations with a learned potential, and not DFT (120 atoms): 36 s on one shared H100.", "search for poses with the learned potential PET-MAD-S 1.6.0 and D3 (120 atoms): 1,470 s on 16 vCPUs (Intel Xeon).", "r²SCAN+rVV10 first steps from several poses in the DFT code, 4 runs (120 atoms): 125 to 273 s each on 8 vCPUs (AMD EPYC).", "r²SCAN+rVV10 relaxation, 7 runs (120 atoms): 60 to 725 s each on 8 vCPUs (AMD EPYC, Intel Xeon).", "r²SCAN+rVV10 single point, 4 runs (120 atoms): 99 to 166 s each on 8 vCPUs (AMD EPYC).", "rev-vdW-DF2 and RPBE single points, 2 runs (120 atoms): 37 to 130 s each on 8 vCPUs (AMD EPYC, Intel Xeon).", "HSE06 single point, 2 runs (120 atoms): 251 to 424 s each on 8 vCPUs (AMD EPYC, Intel Xeon).", "run in the DFT code that needed more memory, 2 runs: 314 to 938 s each on 8 vCPUs (AMD EPYC, Intel Xeon).", "ωB97M-V single point, 2 runs (120 atoms): 285 to 865 s each on 16 vCPUs (AMD EPYC, Intel Xeon)."]}